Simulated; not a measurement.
{"formula": "Na5CoF8", "space_group": "Cmmm", "property": "electric field gradients and quadrupole couplings", "method": {"name": "r²SCAN+U (U = 2.3 eV on Co)", "program": "dft", "known_error": "In our tests on 74 crystals, none a known magnet or with a U, 83 quadrupole couplings lay typically 10% from the measured ones, but small ones can be far off, and in four salts with nearly degenerate d orbitals Fe's Mössbauer splittings were mostly 1.6 to 3 times too large."}, "notes": ["The gradients are for atoms at rest. Vzz is the tensor's principal value of largest size. A coupling is the size of eQVzz/h, for the isotope's tabulated quadrupole moment Q (Stone, IAEA, INDC(NDS)-0833, 2021). A site's number counts its element's sites in the structure's order.", "The gradients are those of the magnetic state, whose order, uneven filling of the orbitals or slight distortion can give a site a gradient or an asymmetry that the structure's symmetry forbids. Where it makes a site's atoms differ, the largest is given. An NQR line leaves out the hyperfine field of that order, which would split it.", "The remaining notes are on the crystal's structure and ground state.", "In our tests on five chlorides and bromides, the gap in r²SCAN with a U was up to 1.5 eV too narrow. We have tested no fluoride, whose gap may be several eV too narrow.", "r²SCAN+U can choose the wrong magnetic order, or give one to a crystal that really has none."], "caution": "The crystal's structure or ground state is in some doubt; see the notes after the results.", "values": {"sites": {"Na1": {"Vzz_1e21_V_per_m2": 1.47, "asymmetry": 0.7, "Vzz_axis": "along a", "isotope": "23Na", "quadrupole_coupling_size_MHz": 3.7, "highest_NQR_line_MHz": 2.0}, "Na2": {"Vzz_1e21_V_per_m2": 0.61, "asymmetry": 0.33, "Vzz_axis": "at 73° to its shortest bond (to F)", "isotope": "23Na", "quadrupole_coupling_size_MHz": 1.53, "highest_NQR_line_MHz": 0.779}, "Co": {"Vzz_1e21_V_per_m2": 21.7, "asymmetry": 0.22, "isotope": "59Co", "quadrupole_coupling_size_MHz": 221, "highest_NQR_line_MHz": 47.1}, "F1": {"Vzz_1e21_V_per_m2": -1.04, "asymmetry": 0.03}, "F2": {"Vzz_1e21_V_per_m2": 6.02, "asymmetry": 0.3}, "F3": {"Vzz_1e21_V_per_m2": 7.35, "asymmetry": 0.13}}}, "structure": {"cell": {"a": 6.462, "b": 9.232, "c": 6.528}, "sites": [["Na", "2a", 0, 0, 0], ["Na", "8m", 0.25, 0.25, 0.2429], ["Co", "2d", 0, 0, 0.5], ["F", "4i", 0, 0.2369, 0], ["F", "4j", 0, 0.2128, 0.5], ["F", "8o", 0.2013, 0, 0.2872]], "relaxed_in": "r²SCAN+U (U = 2.3 eV on Co)", "starting_structure": "a calculated one, made by putting other elements into a structure from the Materials Project or the Crystallography Open Database and relaxing it with the learned potential PET-OMat"}, "ground_state": {"method": "r²SCAN+U", "program": "dft", "energy_above_hull_meV_per_atom": 33, "magnetic_order": "ferromagnetic", "kind_of_order_is_decided_in_this_method": false}, "notes_on_the_results": {"notes": ["The remaining notes are on the crystal's structure and ground state.", "The magnetic order is undecided, since the lowest states are too close to rank with confidence.", "The electrons with a U may settle in several states, and this is the lowest that a search found in this cell."]}, "run_times": {"this_property": ["r²SCAN+U single point with electric field gradients (14 atoms, 192 k-points, spin-polarised): 12 s on 16 vCPUs (Intel Xeon)."]}}